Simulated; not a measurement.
{"formula": "Ba5Hg2Sb4O2", "space_group": "C2/m", "property": "plasma frequency and Fermi velocity", "method": {"name": "r²SCAN+rVV10", "program": "The DFT code and BoltzTraP2 26.3.1", "known_error": "In our tests on 28 metals, its plasma frequencies missed the measured ones by 13% in the median and were mostly too high, most of all in the magnets Fe and FeSn, at 1.7 and 2.6 times the measured."}, "notes": ["BoltzTraP2 interpolated the bands from 2953 irreducible k-points. The sums over the Fermi surface are at 300 K, without spin–orbit coupling. The plasma frequency is Drude's, unscreened. All electrons are taken to have one mean free path λ, which isn't calculated. Correlations that make electrons heavier are left out."], "caution": "Some of these results are doubtful; see the notes after them.", "values": {"plasma_frequency_eV": 0.6, "rms_fermi_velocity_1e5_m_per_s": 2.38, "resistivity_times_mean_free_path_1e-16_ohm_m2": 353, "lowest_plasma_frequency_eV": 0.31, "highest_plasma_frequency_eV": 0.94, "resistivity_times_mean_free_path_along_best_axis_1e-16_ohm_m2": 156, "resistivity_times_mean_free_path_along_worst_axis_1e-16_ohm_m2": null}, "structure": {"cell": {"a": 17.016, "b": 5.003, "c": 12.271, "beta": 133.32}, "sites": [["Ba", "2a", 0, 0, 0], ["Ba", "4i", 0.0335, 0, 0.7096], ["Ba", "4i", 0.3042, 0, 0.6502], ["Hg", "4i", 0.2591, 0, 0.1272], ["Sb", "4i", 0.3658, 0, 0.0134], ["Sb", "4i", 0.3925, 0, 0.4388], ["O", "4i", 0.1258, 0, 0.3097]], "relaxed_in": "r²SCAN+rVV10", "starting_structure": "a calculated one, made by putting other elements into a structure from the Materials Project or the Crystallography Open Database and relaxing it with the learned potential PET-OMat"}, "ground_state": {"method": "r²SCAN+rVV10", "program": "dft", "energy_above_hull_meV_per_atom": 0, "magnetic_order": "none"}, "notes_on_the_results": {"notes": ["The plasma frequency is 0.94 eV along b, 0.33 at 7° from the normal to the bc plane and 0.31 at 7° from c, with a root mean square of 0.60. On their own k-mesh, these sums have 0.071 states per eV and atom at the Fermi level.", "The resistivity times λ is 156 × 10⁻¹⁶ Ω m² along b, 907 at 16° from the normal to the bc plane and 1000 at 16° from c, with a harmonic mean of 353. A product of over 999 isn't given as a value, since it is only rough, and the k-mesh's noise can make it far too low.", "In this method it has few carriers, whose number rests on a slight overlap of the bands, so these figures are only rough.", "The remaining notes are on the crystal's structure and ground state.", "The ground state's bands, in r²SCAN+rVV10, touch or overlap only slightly, and that functional can close a real gap."]}, "run_times": {"this_property": ["r²SCAN+rVV10 single point with band energies, 10 runs (13 atoms, 144 k-points): from 21 s (bands at 182 k-points) to 85 s (bands at 1,476 k-points) on 16 vCPUs, summing to 7.4 min.", "BoltzTraP2, band interpolation and Boltzmann transport, 5 runs (13 atoms, 4 bands): from 2 s (60 irreducible k-points) to 43 s (2,953 irreducible k-points) on 4 vCPUs (AMD EPYC), summing to 55 s.", "Together these used 2.0 vCPU-hours."]}}